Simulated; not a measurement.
{"formula": "V6CrGa", "space_group": "Amm2", "property": "altermagnetism and spin splitting", "method": {"name": "r²SCAN", "program": "dft", "known_error": "Its classing of a given order agreed with a second analysis for all 137 antiferromagnets in our tests, so it is as sure as the calculated order and structure."}, "notes": ["The remaining notes are on the crystal's structure and ground state.", "r²SCAN puts the magnetic metals Cr, Fe and Co too low in energy beside many of their compounds, so one that has been made can seem unstable, most of all where that element is among its competing phases."], "caution": "The crystal's structure or ground state is in some doubt; see the notes after the results.", "values": {"is_altermagnet": false, "largest_spin_moment_within_a_sphere_μB": 0.8}, "structure": {"cell": {"a": 4.146, "b": 5.97, "c": 8.508}, "sites": [["V", "2a", 0, 0, 0], ["V", "2b", 0.5, 0, 0.2548], ["V", "4d", 0, 0.2298, 0.2562], ["V", "4e", 0.5, 0.2446, 0.5051], ["Cr", "2a", 0, 0, 0.512], ["Ga", "2b", 0.5, 0, 0.7578]], "relaxed_in": "r²SCAN", "starting_structure": "a calculated one from the Alexandria database"}, "ground_state": {"method": "r²SCAN", "program": "dft", "energy_above_hull_meV_per_atom": 69, "magnetic_order": "antiferromagnetic", "kind_of_order_is_decided_in_this_method": false}, "notes_on_the_results": {"notes": ["In the calculated order, spins are opposed in all of the Cr–V4 pairs at 2.54 Å and in all of the V1–V4 pairs at 2.57 Å. An element's sites are numbered as they come in the structure. The real crystal's pattern can be another.", "It isn't an altermagnet, since a translation takes one spin's atoms to the other's, which makes the two spins' bands the same at every k-point. None of the orders that were searched is one.", "The remaining notes are on the crystal's structure and ground state.", "Another structure of this formula, one from OQMD in space group Pm-3, lies 36 meV per atom below the crystal.", "The magnetic order is undecided, since the lowest states are too close to rank with confidence. DFT often gives a metal weak moments that the real one lacks, so this one's may not be real."]}}